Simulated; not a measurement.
{"formula": "PbZrO3", "space_group": "P2_1/c", "property": "spin–orbit splittings at the band edges", "method": {"name": "r²SCAN with spin–orbit coupling", "program": "dft", "known_error": "In our tests on 11 semiconductors with no atom heavier than tellurium, r²SCAN's split-off energies were typically 5% under the measured ones (in Carrier and Wei, arXiv:cond-mat/0403409), while its gaps are usually too narrow, and its spin splittings have had only one test against measurement (Sakano et al., arXiv:1205.3005)."}, "notes": ["The bands, and so the gap, were made self-consistent with spin–orbit coupling, with no atom moved.", "The crystal has an inversion, which with time reversal keeps every level twofold, so no band's spins are split.", "Coordinates of k are in the reciprocal axes of the conventional cell.", "The remaining notes are on the crystal's structure and ground state.", "The gap in r²SCAN is typically 20 to 30% too narrow, by our tests.", "With spin–orbit coupling a gap in r²SCAN is usually too narrow, so it needn't be nearer the real one than the gap without."], "caution": "The crystal's structure or ground state is in some doubt; see the notes after the results.", "values": {"r²SCAN_gap_without_the_coupling_eV": 3.4, "r²SCAN_gap_with_the_coupling_eV": 3.19, "valence_top_at": "near k = (0.35, 0, −0.17)", "conduction_bottom_at": "near k = (0, 0.35, 0)", "valence_spin_splitting_meV": 0, "valence_spin_splitting_coefficient_α_eV_Å": 0, "conduction_spin_splitting_meV": 0, "conduction_spin_splitting_coefficient_α_eV_Å": 0}, "structure": {"cell": {"a": 7.13, "b": 5.564, "c": 7.651, "beta": 98.37}, "sites": [["Pb", "4e", 0.1076, 0.2418, 0.1421], ["Zr", "4e", 0.4212, 0.743, 0.0788], ["O", "4e", 0.1504, 0.6442, 0.5758], ["O", "4e", 0.3155, 0.0755, 0.4554], ["O", "4e", 0.4572, 0.5822, 0.3315]], "relaxed_in": "r²SCAN", "starting_structure": "a calculated one from the Alexandria database"}, "ground_state": {"method": "r²SCAN", "program": "dft", "energy_above_hull_meV_per_atom": 60, "magnetic_order": "none"}, "notes_on_the_results": {"notes": ["Without the coupling, neither edge is a threefold level that lies clear of the other bands, so no split-off energy is given.", "The remaining notes are on the crystal's structure and ground state.", "Another structure of this formula, a measured one (COD 2003071) in space group Pbam, lies 26 meV per atom below the crystal."]}, "run_times": {"this_property": ["r²SCAN+SOC single point with band energies (20 atoms, 36 k-points, with a search for the band edges over many further k-points): 18 s on 16 vCPUs (AMD EPYC)."]}}